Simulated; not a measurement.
{"formula": "CuZn2AlSe4", "space_group": "I-42m", "property": "elastic stiffness", "method": {"name": "r²SCAN, from the stresses under strains of about 1% with the atoms relaxed, at 0 K", "program": "dft", "known_error": "In our tests of r²SCAN on semiconductors and insulators without moments, the bulk modulus was typically 6% from the measured one (167 crystals), and the shear modulus 4%, mostly too high (57)."}, "notes": ["The constants are the independent ones, in Voigt's notation, with x along a and y in the plane of a and b.", "The first three moduli are a polycrystal's, as Hill's means of Reuss's and Voigt's bounds, and they give the sound speeds and the Debye temperature. The hydrostatic bulk modulus is a single crystal's, in the limit of zero pressure. The minimum conductivity is Cahill's estimate of what vibrations alone would carry in the same solid fully disordered, at high temperature, and isn't the crystal's.", "An elastically stable crystal can still have unstable vibrations.", "The remaining notes are on the crystal's structure and ground state.", "r²SCAN puts Cu's and Ag's filled d levels too high, so such a compound's gap is typically 0.6 to 1.1 eV too narrow, and can close."], "values": {"bulk_modulus_GPa": 68.3, "shear_modulus_GPa": 30.8, "young_modulus_GPa": 80.3, "poisson_ratio": 0.3, "elastically_stable": true, "elastic_constants_GPa": {"C11": 93.6, "C12": 54.5, "C13": 56.1, "C33": 94.4, "C44": 42.5, "C66": 42.0}, "density_g_per_cm3": 5.03, "hydrostatic_bulk_modulus_GPa": 68.3, "bulk_modulus_bounds_GPa": [68.3, 68.3], "shear_modulus_bounds_GPa": [28.5, 33.1], "universal_anisotropy_index": 0.8, "bulk_over_shear_modulus": 2.22, "young_moduli_along_x_y_z_GPa": [52.8, 52.8, 51.9], "linear_compressibilities_along_x_y_z_per_TPa": [4.98, 4.98, 4.67], "longitudinal_sound_speed_km_per_s": 4.66, "transverse_sound_speed_km_per_s": 2.47, "mean_sound_speed_km_per_s": 2.77, "debye_temperature_K": 293, "minimum_lattice_thermal_conductivity_W_per_m_K": 0.68}, "structure": {"cell": {"a": 5.631, "c": 11.186}, "sites": [["Cu", "2a", 0, 0, 0], ["Zn", "4d", 0, 0.5, 0.25], ["Al", "2b", 0, 0, 0.5], ["Se", "8i", 0.2486, 0.2486, 0.3782]], "relaxed_in": "r²SCAN", "starting_structure": "a calculated one, made by putting other elements into a structure from the Materials Project or the Crystallography Open Database and relaxing it with the learned potential PET-OMat"}, "ground_state": {"method": "r²SCAN", "program": "dft", "energy_above_hull_meV_per_atom": 0, "magnetic_order": "none"}, "run_times": {"this_property": ["r²SCAN relaxation in a fixed cell for the elastic constants, 2 runs (8 atoms, 5×5×5 k-mesh, 5 steps): 24 to 40 s each on 16 vCPUs (AMD EPYC).", "r²SCAN relaxation in a fixed cell for the elastic constants, 2 runs (8 atoms, 5×5×5 k-mesh, 5 steps): 65 to 67 s each on 4 vCPUs (Intel Xeon).", "Together these used 26 vCPU-minutes."]}}